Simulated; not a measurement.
{"formula": "La2Ru2Cu", "space_group": "Immm", "property": "orbital make-up of the electronic states", "method": {"name": "r²SCAN, with Löwdin's projections of the states", "program": "our DFT code", "known_error": "In our tests on 61 crystals, our DFT code and VASP agreed within 0.05 eV on a centre and 1 point on a share nine times in ten, but another choice of orbitals often changes a share by 10 to 60% of itself, and typically moves a centre by 0.1 eV, or by 0.3 for an early metal's d and 0.7 for a metal's p."}, "notes": ["Our DFT code projects the states on free atoms' orbitals, made orthogonal by Löwdin's method, and our own script averages over energy, so counts and shares are approximate.", "A shell's centre is the mean energy of the middle 80% of its filled states, over all its element's atoms, and its marks are the means around their 10% and 90% points. Its count includes its share of the bonds, so a formally empty shell has one too.", "Energies are from the Fermi level, and states are counted down to −12 eV, or −17 for La 5d. A shell may have gaps between its marks, so its centre is a mean and needn't be a level. Weight in a distant band can pull a mark far out, and the centre too.", "Densities of states are of both spins, and are converged to about 5%, except beside narrow peaks and in dips. Those at the Fermi level are averaged over about 0.1 eV, so beside a steep edge they take in its tail.", "The rest of the states lies in shells that aren't named, such as most elements' outer s, or in no orbital, as between the atoms. Most metals' empty p shells aren't projected on, so their neighbours' counts and shares take in part of that weight.", "The d shell of La is wide enough to take in part of the neighbours' states, so its weight in the filled states and at the Fermi level can be too high.", "The f shell of La is empty in the free atom, so its count is mixed in from other states, and its weight in the filled states and at the Fermi level depends much on the projection."], "caution": "The crystal's structure or ground state is in some doubt; see the notes after the results.", "structure": {"cell": {"a": 4.494, "b": 5.587, "c": 8.352}, "sites": [["La", "4i", 0, 0, 0.2858], ["Ru", "4g", 0, 0.2601, 0], ["Cu", "2b", 0, 0.5, 0.5]], "relaxed_in": "r²SCAN", "starting_structure": "a calculated one from the Alexandria database"}, "values": {"filled_shells": {"La 5d": {"electrons_per_atom": 2.2, "centre_eV": -2.24, "lower_mark_eV": -4.1, "upper_mark_eV": -0.7}, "La 4f": {"electrons_per_atom": 0.2, "centre_eV": -1.53, "lower_mark_eV": -3.1, "upper_mark_eV": -0.3}, "Ru 4d": {"electrons_per_atom": 7.4, "centre_eV": -1.85, "lower_mark_eV": -3.4, "upper_mark_eV": -0.5}, "Cu 3d": {"electrons_per_atom": 9.7, "centre_eV": -2.92, "lower_mark_eV": -3.5, "upper_mark_eV": -1.7}}, "states_at_the_fermi_level_per_eV_per_atom": 0.55, "mean_states_per_eV_per_atom_in_ranges_from_the_fermi_level": {"−1.5 to 0 eV": 1.21, "−0.3 to 0 eV": 0.84, "0 to 0.3 eV": 0.56, "0 to 1.5 eV": 0.77}, "shares_at_the_fermi_level_percent": {"Ru 4d": 55, "La 5d": 21, "Cu 3d": 5, "La 4f": 3, "the rest": 15}, "states_at_the_fermi_level_per_eV_per_atom_of_its_element": {"La 5d": 0.29, "La 4f": 0.045, "Ru 4d": 0.75, "Cu 3d": 0.14}}, "ground_state": {"method": "r²SCAN", "program": "our DFT code", "energy_above_hull_meV_per_atom": 54, "magnetic_order": "none"}, "notes_on_the_results": {"notes": ["Within 1.5 eV of the Fermi level the density of states, per eV and atom and averaged over about 0.1 eV, is highest (2.12) at −1.45 eV. Within 1.5 eV of the Fermi level it is lowest (0.54) at +0.05 eV.", "The remaining notes are on the crystal's structure and ground state.", "Started from a learned potential's guess instead, DFT relaxes the crystal into another form, with space group Immm and 21.50 Å³ per atom, which is 15 meV per atom lower, and which the energy above the hull doesn't count."]}, "run_times": {"this_property": ["Our DFT code, r²SCAN single point with density of states (5 atoms, 10×10×10 k-mesh, 19×19×19 k-mesh for the density of states): 32 s on 16 vCPUs (AMD EPYC)."]}}